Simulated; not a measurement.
{"formula": "Tl3BS3", "space_group": "P2_1/m", "property": "point defect", "of": {"defect": "Tl on S's site", "site": ["S", "2e", 0.3252, 0.25, 0.5713]}, "method": {"name": "r²SCAN supercell at one k-point, searched from several starting structures in PBEsol, corrected for its size, and set against HSE06's band edges", "program": "VASP 6.6.1, with our DFT code for the band edges and the permittivity, and pydefect 0.10.1 for the correction"}, "notes": ["The remaining notes are on the crystal's structure and ground state.", "The gap in r²SCAN is typically 20 to 30% too narrow, by our tests.", "With spin–orbit coupling a gap in r²SCAN is usually too narrow, so it needn't be nearer the real one than the gap without."], "caution": "Some of these results are doubtful; see the notes after them.", "values": {"host_band_gap_eV": 1.76, "stable_charges": [3, 1, -1], "further_charges_may_be_stable": true, "transition_levels": [{"charges": "+3/+1", "above_valence_band_eV": 1.03, "below_conduction_band_eV": 0.73}, {"charges": "+1/-1", "above_valence_band_eV": 1.53, "below_conduction_band_eV": 0.23}], "formation_energy_with_fermi_level_at_valence_band_top_eV": {"+3": -0.96, "+2": 0.21, "+1": 1.09, "0": 2.73, "-1": 4.15, "-2": 6.16, "-3": 8.22}, "formation_energy_with_fermi_level_in_mid_gap_eV": null, "growth_for_these_energies": {"favours_the_defect": "most", "chemical_potentials_from_elements_at_0_K_eV": {"Tl": -0.19, "S": -0.94}, "in_equilibrium_with": ["solid Tl₂S from the Materials Project", "solid Tl₄B₉S₉ (structure by analogy)"]}, "opposite_growth": {"chemical_potentials_from_elements_at_0_K_eV": {"Tl": -0.67, "S": -0.01}, "in_equilibrium_with": ["solid Tl₂S₅ from the Materials Project", "solid Tl₂B₂S₇ (structure by analogy)"], "adds_to_formation_energy_eV": 1.4}, "capture_of_a_carrier": {"charge_before": 1, "captures": "hole", "zero_phonon_line_eV": 0.89, "relaxation_energy_eV": 0.43, "mean_phonon_energy_meV": 49, "huang_rhys_factor": null, "classical_barrier_to_nonradiative_capture_eV": 0.12, "emission_peak_if_radiative_eV": 0.46, "emission_width_at_300_K_eV": 0.4}}, "structure": {"cell": {"a": 5.581, "b": 9.807, "c": 6.716, "beta": 97.71}, "sites": [["Tl", "2e", 0.1675, 0.25, 0.0168], ["Tl", "4f", 0.2772, 0.5517, 0.6728], ["B", "2e", 0.6102, 0.25, 0.7393], ["S", "2e", 0.3252, 0.25, 0.5713], ["S", "4f", 0.2497, 0.5881, 0.178]], "relaxed_in": "r²SCAN", "starting_structure": "a measured one from the Crystallography Open Database"}, "ground_state": {"method": "r²SCAN", "program": "our DFT code", "energy_above_hull_meV_per_atom": 0, "magnetic_order": "none"}, "notes_on_the_results": {"notes": ["Charges from +3 to −3 were calculated, in a supercell of 56 atoms whose images lie 11.9 Å apart. There, at one mean-value k-point, away from Γ, VASP relaxed 23 defect structures with PBEsol, and then, with r²SCAN, the best at each charge that the defect held. A relaxation stops, often at its first step in the second functional, once it is predicted to gain under 4 meV more in the first or 8 meV in the second, and that gain is counted. One that runs out of steps may have up to 50 meV left. The size correction (after Kumagai and Oba) uses a static permittivity of 22 to 26 by axis. Of two sites it is on the one that is lowest at a charge of −3, by 0.13 eV in PBEsol. Its other charges were started only there, and on another site its levels may differ.", "Aligned by the mean electrostatic potential, HSE06's valence-band top lies 0.18 eV below r²SCAN's, and its conduction-band bottom 0.07 eV above r²SCAN's, whose gap is 1.52 eV with the supercell's settings. These values leave out spin–orbit coupling, which narrows the ground state's gap by 0.13 eV. Unless it is said below, a deep level stays put while those edges move, so its depth changes by that edge's shift.", "The level (+3/+1) takes more than one electron at once (negative U), and there the charge +2 lies 0.14 eV higher. The level (+1/−1) takes more than one electron at once (negative U), and there the charge 0 lies 0.11 eV higher.", "At a charge of −1, it has 1 B at 2.39 Å and 2 Tl at 3.15 to 3.41 Å, where S had 1 B at 1.82 Å, and lies 0.9 Å off the site. At a charge of +1, it has 2 B at 2.53 to 3.27 Å and 4 Tl at 3.49 Å, where S had 1 B at 1.82 Å and 1 Tl at 3.23 Å, and lies 0.9 Å off the site. At a charge of +3, it has 4 S at 3.10 to 3.65 Å, 2 B at 3.19 to 3.23 Å and 6 Tl at 3.51 to 3.73 Å, where S had 1 B at 1.82 Å, 4 Tl at 3.06 to 3.71 Å and 2 S at 3.15 Å, and lies 0.9 Å off the site, and 3 Tl atoms have moved 0.6 to 0.7 Å away from the defect's site.", "At a charge of −3 it or the atoms near it can rearrange, but the best such structure that was found misses being stable by 0.55 eV where it comes nearest: it has 1 B at 2.45 Å and 5 Tl at 3.16 to 3.47 Å, where S had 1 B at 1.82 Å and 2 Tl at 3.06 to 3.23 Å, and lies 0.7 Å off the site.", "At a charge of +1 the defect can capture a hole from the valence-band top, which frees 0.89 eV. The atoms then move, by 5.2 amu^½ Å in mass-weighted distance, and give 0.43 eV to phonons, so the emission peaks at 0.46 eV. Of that relaxation, 0.12 eV is the correction for the cell's size, mostly for the ions' polarisation beyond it. The motion and its forces are only those within the cell. By the forces that set off that motion, the phonons' mean energy is 49 meV, and so the Huang–Rhys factor is 8.8. That makes the band 0.34 eV wide at half its height in the cold, and 0.40 eV at 300 K. The two states' parabolas cross 0.12 eV up, which is the classical barrier to capture without light. Any error in HSE06's gap passes into these energies. This capture is at the level (+2/+1), 0.89 eV above the valence-band top and 0.87 eV below the conduction-band bottom. That isn't among the levels above, since the state at a charge of +2 misses being stable by 0.14 eV where it comes nearest. In that state, with one unpaired electron and 67% of the atoms' spin on one B, one Tl and two S, it has 2 B at 2.68 to 3.26 Å, 2 S at 3.19 Å and 6 Tl at 3.51 to 3.63 Å, where S had 1 B at 1.82 Å and 4 Tl at 3.06 to 3.71 Å, and lies 0.8 Å off the site. Stiff modes rule the phonons' mean energy, and far softer ones the atoms' motion, so that Huang–Rhys factor can't be trusted. In our tests in GaN, this method's emission peaks were 0.15 to 0.9 eV too low.", "These numbers aren't settled, and are only for information. In mid-gap the formation energy came out at 1.68 eV.", "With the Fermi level less than 0.32 eV above the valence-band top its energy is below zero, so it would form until it had pushed the Fermi level back. The supercell's shape and volume were held, and the strain around this Tl reaches its images, so the formation energies may be too high or too low.", "At a charge of −2, where it isn't stable, the last carriers may be the band's own, which only so small a cell holds near the defect. No charge more positive than +3 was calculated, though it may reach one, so a level may be missing, and the formation energy too high. Only the nearest neighbours are listed, so longer bonds may be left out."], "on_the_method": {"known_error": "This sort of defect wasn't checked systematically, but donors' levels deeper than 0.1 eV were 0.4 eV from measured ones on average, and anion vacancies' 0.6 eV; formation energies were 0.5 eV off for Schottky and Frenkel pairs, nearly all in halides, and a like calculation of neutral oxygen vacancies was 0.8 eV off."}}, "run_times": {"this_property": ["Our DFT code, r²SCAN single point (14 atoms, 36 k-points): 4 s on 4 vCPUs (AMD EPYC).", "Our DFT code, r²SCAN single point (14 atoms, 120 k-points): 9 s on 16 vCPUs (Intel Xeon).", "Our DFT code, HSE06 single point with band energies (14 atoms, 32 k-points, bands at 6 k-points): 3.9 min on 16 vCPUs (Intel Xeon).", "Our DFT code, r²SCAN single point with band energies (14 atoms, 72 k-points, bands at 4 k-points): 10 s on 4 vCPUs (AMD EPYC).", "Our DFT code, r²SCAN DFPT Γ-point phonons, permittivity and Born charges with their ground state (14 atoms, 40 k-points, further k-points of its own for the field's response): 85 s on 16 vCPUs (AMD EPYC).", "Our DFT code, r²SCAN DFPT Γ-point phonons with their ground state (14 atoms, 168 k-points): 70 s on 16 vCPUs (AMD EPYC).", "pydefect, finite-size charge corrections, 28 runs: 1 to 4 s each on 4 vCPUs (AMD EPYC), summing to 81 s.", "Its runs, timed or not, include those on the perfect crystal, and any on an element, but not those behind its hull of competing phases."]}}